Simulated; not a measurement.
{"formula": "AlP", "space_group": "P6_3mc", "property": "Bader charges", "method": {"name": "r²SCAN, with Bader's analysis of the density", "program": "our DFT code", "known_error": "In our tests on over 100 crystals, our DFT code's and VASP's mean charges of an element differed by 0.01 e in the median, and by about 0.3 e at most, in perchlorates, where our DFT code's match a calculation with all the electrons."}, "notes": ["A Bader charge is not an oxidation state: in a salt it's usually smaller, and in an alloy it also counts how the atoms share the space.", "Our own script averages the atoms' charges, and gives any maximum of the density on a bond between two like atoms of a non-metal or metalloid to those atoms.", "The remaining notes are on the crystal's structure and ground state.", "The gap in r²SCAN is typically 20 to 30% too narrow, by our tests."], "values": {"mean_charges_e": {"Al": 2.19, "P": -2.19}, "mean_basin_volumes_Å3": {"Al": 6.3, "P": 34.8}}, "structure": {"cell": {"a": 3.868, "c": 6.35}, "sites": [["Al", "2b", "1/3", "2/3", 0], ["P", "2b", "1/3", "2/3", 0.3748]], "relaxed_in": "r²SCAN", "starting_structure": "a calculated one from the Alexandria database"}, "ground_state": {"method": "r²SCAN", "program": "our DFT code", "energy_above_hull_meV_per_atom": 5, "magnetic_order": "none"}, "notes_on_the_results": {"notes": ["The remaining notes are on the crystal's structure and ground state.", "The crystal lies 5 meV per atom above another structure of this formula, a measured one (COD 9008831) in space group F-43m."]}, "run_times": {"this_property": ["Our DFT code, r²SCAN single point with Bader charges (4 atoms, 600 k-points): 4 s on 4 vCPUs (AMD EPYC)."]}}